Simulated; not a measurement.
{"material": "amorphous SiO₂/largely crystalline HfO₂ with an oxide layer of 50% Ba and 50% Te", "family": "dipole layers between amorphous silica and largely crystalline hafnia", "design": {"dopant": "Te", "codopant": "Ba", "share": 50}, "added_cations_1e14_per_cm2": {"Ba": 3.63, "Te": 3.63}, "method": "Learned potentials made this structure. NEP89 quenched the two films, and PET-MAD relaxed them, and then, with every mass set to 25 u, melted the middle of the stack at 5000 K, held it at 3200 K for 4.5 ps, cooled it to 1400 K in 9 ps and then to 100 K, and relaxed it. r²SCAN at 500 eV (PAW, Γ point, dipole correction) then relaxed it for up to 12 steps, towards 0.12 eV/Å. Atoms tagged 0 stayed where the potentials put them, and those tagged 2 moved as one body. The undoped stacks' and crystalline oxides' values were calculated beforehand in the DFT code, with the same PAW files. A threshold shift is the vacuum step of a blank, which is the same stack with a layer of HfO₂, less this stack's.", "check_against_measurements": "This method missed its check: for six elements, differences between mean shifts were 0.32 V off, where 0.25 was allowed and predicting no change gives 0.44. That supports a large change's direction, and not its size. The other quantities are unchecked. No measured shift was compared for Ba. No measured shift was compared for Te.", "limits": "There is no silicon channel, gate metal or fixed charge, and the layer was put at the interface by hand. The potentials have no explicit long-range electrostatics. PET-MAD's energies favour large dipoles more than r²SCAN's do, so it probably exaggerates differences between layers. The slab's free faces can set its gap. The melt's height is fixed by an assumed volume for each oxide, which the added thickness mostly repeats.", "note": "This is one small glass. Its step scatters from glass to glass by 0.6 to 1.2 V, depending on the layer, so only the mean of many is a prediction. A state's shares are as the DFT code divides it among the atoms, and another division would give other shares.", "zero_of_the_shifts": "The blank only adds HfO₂ to HfO₂, which should shift nothing, yet its vacuum step lies 0.26 ± 0.05 V from that of the stack with no layer, for an unknown cause. So the zero of these shifts is unsure by about that much, and those from the blank were mostly more negative than the measured ones.", "threshold_shift_of_all_cells_V": {"mean": -1.042, "standard_error": 0.08, "cells": 127, "mean_from_the_stack_with_no_layer": -0.766}, "r2SCAN": {"vacuum_step_hafnia_less_silica_eV": -1.081, "slab_gap_eV": 3.119, "highest_filled_state_shares": {"Si": 0.0, "O": 0.92, "Hf": 0.04, "Ba": 0.04, "Te": 0.0}, "lowest_empty_state_shares": {"Si": 0.03, "O": 0.44, "Hf": 0.0, "Ba": 0.0, "Te": 0.52}, "threshold_shift_V": -0.785, "largest_force_left_eV_per_angstrom": 0.773, "dopants": {"Ba": {"effective_coordination_number": 5.48, "oxygen_bond_angstrom": 2.708, "share_of_its_oxygens_on_Si": 0.28, "share_of_its_oxygens_on_Hf": 0.61}, "Te": {"effective_coordination_number": 3.03, "oxygen_bond_angstrom": 1.887, "share_of_its_oxygens_on_Si": 0.33, "share_of_its_oxygens_on_Hf": 0.33}}, "Si_O_Si_bridges": 45, "oxygens_on_one_Si": 7, "O_O_bonds": 0}, "structure_from_the_learned_potentials": {"cell_angstrom": [10.5, 10.5, 30.0], "elements": "Si O O O O Si O Si O O O O O O O O Si O O O O Si Si O Si Si Si Si O O O O O O O O O Si O O O Si Si O O O Si O Si Si Si Si O O Si O O O O O O O Si Si O O Si Si O Si O O O O O O O Hf O O O O O O Hf Hf Hf Hf Hf Hf Hf O O Hf Hf Hf Hf Hf Hf Hf Hf Hf Hf O O O O O Hf O O O Hf O O Hf O O O O O O O O O O O O O Hf O O Hf O O O O O Hf O O O O O Ba Ba O Te O O O O Te O O O Te Ba O O Te O O Ba", "tags": "00000110011001011111111110001000100000011011111001110100100101001111111022111212111212111222212111111221221221112122111222122212221122221112211211111111111111111111", "positions_angstrom": [[9.438, 1.567, 7.421], [3.667, 6.087, 7.58], [10.252, 8.343, 5.8], [7.912, 2.169, 7.573], [0.241, 3.894, 8.702], [0.682, 6.751, 11.62], [7.303, 1.566, 11.797], [0.986, 3.529, 7.328], [6.335, 0.138, 7.335], [9.684, 7.259, 11.479], [5.242, 0.074, 11.015], [3.45, 8.221, 9.103], [4.907, 9.695, 5.443], [0.569, 1.104, 11.555], [9.073, 8.654, 8.299], [0.96, 1.517, 14.238], [2.007, 5.874, 13.92], [7.521, 10.392, 9.745], [9.277, 4.766, 10.896], [5.508, 8.025, 11.855], [4.813, 5.611, 12.008], [8.585, 6.382, 10.577], [7.608, 0.808, 13.225], [0.636, 6.1, 13.124], [10.326, 5.046, 9.701], [6.342, 1.71, 7.69], [2.511, 9.424, 8.513], [1.383, 8.343, 6.004], [1.844, 7.909, 11.594], [2.467, 2.821, 7.451], [5.47, 8.047, 7.384], [5.261, 2.635, 6.874], [6.528, 10.054, 13.196], [9.355, 0.16, 6.64], [1.267, 4.969, 6.654], [10.402, 2.577, 6.565], [9.43, 6.233, 9.04], [3.481, 10.419, 5.855], [10.253, 1.352, 8.814], [1.78, 10.336, 9.616], [7.2, 5.876, 11.39], [2.72, 5.62, 6.334], [5.258, 9.555, 12.266], [9.173, 0.335, 13.324], [6.013, 1.918, 9.306], [5.315, 6.484, 9.586], [0.324, 0.597, 13.122], [7.583, 8.795, 6.055], [6.082, 9.27, 6.52], [6.527, 0.923, 10.482], [5.807, 6.623, 11.12], [8.519, 9.124, 9.716], [2.229, 6.995, 5.57], [9.837, 9.712, 10.46], [9.071, 9.065, 6.711], [2.196, 9.582, 5.285], [1.104, 9.608, 13.418], [1.453, 8.596, 7.61], [3.56, 4.339, 5.667], [7.711, 7.834, 10.218], [3.37, 10.364, 7.495], [1.163, 5.692, 10.464], [4.518, 7.212, 8.392], [3.714, 2.834, 6.354], [5.263, 9.26, 15.386], [2.677, 7.404, 13.959], [2.347, 8.678, 12.929], [7.414, 2.467, 16.1], [1.79, 5.303, 15.389], [0.328, 0.426, 10.074], [3.717, 9.568, 12.866], [3.457, 1.497, 5.424], [0.321, 9.792, 22.689], [3.825, 2.018, 22.897], [5.711, 7.341, 17.262], [2.249, 0.66, 20.257], [7.394, 0.862, 18.945], [7.324, 0.545, 24.278], [2.438, 1.313, 17.268], [7.32, 9.791, 22.69], [7.386, 3.492, 19.05], [5.355, 0.642, 20.285], [2.034, 3.369, 20.96], [5.572, 6.952, 24.708], [7.36, 4.827, 20.613], [3.823, 0.544, 24.276], [9.035, 2.117, 19.282], [7.317, 10.07, 20.569], [2.026, 7.347, 19.438], [2.072, 8.383, 23.173], [9.073, 3.136, 23.193], [9.071, 4.51, 24.662], [2.074, 1.695, 24.713], [9.064, 7.435, 19.264], [5.573, 8.382, 23.173], [0.354, 10.131, 20.53], [1.906, 2.275, 18.868], [5.788, 2.254, 19.064], [5.617, 7.326, 19.366], [3.809, 4.548, 20.579], [3.797, 9.91, 20.621], [7.322, 5.802, 24.288], [3.822, 5.802, 24.287], [5.6, 8.651, 21.061], [9.072, 6.951, 24.708], [5.571, 9.756, 24.64], [7.372, 6.217, 19.087], [2.07, 4.51, 24.662], [5.574, 3.134, 23.194], [3.804, 8.538, 19.162], [5.5, 5.87, 20.777], [2.044, 8.683, 21.091], [0.322, 5.801, 24.286], [3.824, 5.909, 18.92], [3.82, 4.542, 22.708], [0.323, 0.545, 24.276], [8.733, 2.102, 16.943], [5.622, 3.345, 20.997], [1.954, 4.171, 17.683], [0.321, 4.543, 22.706], [5.572, 4.51, 24.662], [7.323, 4.544, 22.707], [2.118, 5.881, 20.813], [0.323, 2.02, 22.898], [9.075, 9.755, 24.641], [2.071, 6.951, 24.706], [7.226, 8.72, 19.11], [3.823, 7.266, 22.891], [0.321, 7.265, 22.89], [9.073, 8.381, 23.173], [9.087, 5.914, 20.881], [9.044, 3.367, 21.044], [2.074, 3.134, 23.193], [9.073, 1.694, 24.715], [7.322, 7.265, 22.89], [7.324, 2.02, 22.899], [9.082, 0.711, 20.806], [2.724, 4.621, 13.14], [0.286, 4.774, 20.598], [5.575, 1.694, 24.715], [2.074, 9.757, 24.641], [0.492, 8.748, 19.093], [9.078, 8.716, 20.955], [3.818, 9.79, 22.688], [3.342, 2.19, 14.995], [0.929, 9.894, 16.736], [6.029, 2.181, 16.923], [6.495, 4.771, 14.111], [0.089, 3.46, 19.011], [0.273, 6.195, 19.074], [7.291, 1.644, 14.613], [7.593, 4.067, 15.6], [4.995, 7.461, 15.544], [4.561, 2.759, 12.418], [3.915, 3.058, 19.08], [4.911, 4.439, 14.952], [3.119, 5.465, 17.05], [9.949, 5.132, 16.781], [9.169, 7.773, 17.299], [6.626, 6.652, 14.646], [3.693, 4.103, 11.567], [2.164, 7.1, 17.312], [0.169, 0.912, 18.837], [7.491, 9.637, 16.754]]}, "structure_after_r2SCAN": {"cell_angstrom": [10.5, 10.5, 30.0], "elements": "Si O O O O Si O Si O O O O O O O O Si O O O O Si Si O Si Si Si Si O O O O O O O O O Si O O O Si Si O O O Si O Si Si Si Si O O Si O O O O O O O Si Si O O Si Si O Si O O O O O O O Hf O O O O O O Hf Hf Hf Hf Hf Hf Hf O O Hf Hf Hf Hf Hf Hf Hf Hf Hf Hf O O O O O Hf O O O Hf O O Hf O O O O O O O O O O O O O Hf O O Hf O O O O O Hf O O O O O Ba Ba O Te O O O O Te O O O Te Ba O O Te O O Ba", "tags": "00000110011001011111111110001000100000011011111001110100100101001111111022111212111212111222212111111221221221112122111222122212221122221112211211111111111111111111", "positions_angstrom": [[9.438, 1.567, 7.421], [3.667, 6.087, 7.58], [10.252, 8.343, 5.8], [7.912, 2.169, 7.573], [0.241, 3.894, 8.702], [0.742, 6.735, 11.62], [7.077, 1.37, 11.829], [0.986, 3.529, 7.328], [6.335, 0.138, 7.335], [9.763, 7.298, 11.498], [5.272, -0.326, 10.89], [3.45, 8.221, 9.103], [4.907, 9.695, 5.443], [0.557, 1.201, 11.478], [9.073, 8.654, 8.299], [0.734, 1.829, 14.078], [1.988, 5.91, 13.963], [7.607, 10.423, 9.703], [9.424, 4.815, 10.944], [5.269, 7.58, 11.899], [5.121, 4.882, 11.6], [8.654, 6.427, 10.602], [7.59, 0.454, 13.098], [0.678, 5.938, 13.048], [10.374, 5.081, 9.682], [6.342, 1.71, 7.69], [2.511, 9.424, 8.513], [1.383, 8.343, 6.004], [1.885, 7.904, 11.729], [2.467, 2.821, 7.451], [5.47, 8.047, 7.384], [5.261, 2.635, 6.874], [6.674, 9.595, 12.965], [9.355, 0.16, 6.64], [1.267, 4.969, 6.654], [10.402, 2.577, 6.565], [9.43, 6.233, 9.04], [3.481, 10.419, 5.855], [10.253, 1.352, 8.814], [1.812, 10.357, 9.613], [7.298, 5.83, 11.327], [2.72, 5.62, 6.334], [5.285, 9.18, 12.182], [9.196, 0.213, 13.132], [5.93, 1.794, 9.308], [5.363, 6.431, 9.505], [0.276, 0.742, 13.044], [7.583, 8.795, 6.055], [6.082, 9.27, 6.52], [6.436, 0.735, 10.435], [5.802, 6.291, 11.043], [8.574, 9.136, 9.726], [2.229, 6.995, 5.57], [9.912, 9.7, 10.442], [9.071, 9.065, 6.711], [2.196, 9.582, 5.285], [1.263, 9.882, 13.416], [1.453, 8.596, 7.61], [3.56, 4.339, 5.667], [7.772, 7.886, 10.302], [3.37, 10.364, 7.495], [1.229, 5.795, 10.361], [4.518, 7.212, 8.392], [3.714, 2.834, 6.354], [5.677, 8.484, 15.189], [2.351, 7.56, 14.256], [2.348, 8.728, 13.034], [7.451, 1.796, 16.058], [1.77, 5.02, 15.279], [0.354, 0.443, 10.049], [3.829, 9.414, 12.954], [3.457, 1.497, 5.424], [0.511, 8.902, 22.52], [4.016, 1.128, 22.728], [5.784, 6.48, 17.032], [2.442, -0.27, 20.013], [7.572, 0.003, 18.808], [7.514, -0.344, 24.108], [2.494, 0.365, 17.005], [7.51, 8.901, 22.521], [7.575, 2.614, 18.943], [5.54, -0.264, 20.148], [2.205, 2.468, 20.81], [5.762, 6.062, 24.539], [7.551, 3.984, 20.437], [4.014, -0.346, 24.107], [9.221, 1.234, 19.148], [7.502, 9.161, 20.404], [2.224, 6.434, 19.331], [2.262, 7.493, 23.004], [9.263, 2.246, 23.024], [9.261, 3.62, 24.493], [2.264, 0.806, 24.544], [9.29, 6.547, 19.039], [5.763, 7.492, 23.004], [0.521, 9.233, 20.378], [2.082, 1.294, 18.623], [5.952, 1.384, 18.987], [5.836, 6.462, 19.149], [3.96, 3.62, 20.403], [3.995, 9.0, 20.469], [7.512, 4.912, 24.118], [4.012, 4.913, 24.118], [5.815, 7.75, 20.887], [9.262, 6.061, 24.539], [5.761, 8.867, 24.471], [7.584, 5.343, 18.87], [2.26, 3.62, 24.493], [5.764, 2.244, 23.025], [4.016, 7.614, 19.035], [5.667, 4.98, 20.52], [2.251, 7.797, 20.939], [0.512, 4.912, 24.117], [3.905, 4.926, 18.689], [4.011, 3.652, 22.539], [0.513, -0.344, 24.107], [8.815, 1.367, 16.794], [5.787, 2.468, 20.835], [2.241, 3.247, 17.152], [0.511, 3.654, 22.537], [5.762, 3.62, 24.492], [7.513, 3.654, 22.538], [2.304, 4.972, 20.692], [0.513, 1.13, 22.728], [9.265, 8.865, 24.472], [2.261, 6.062, 24.537], [7.405, 7.85, 18.898], [4.013, 6.376, 22.722], [0.512, 6.375, 22.72], [9.263, 7.491, 23.004], [9.296, 5.026, 20.676], [9.279, 2.484, 20.866], [2.264, 2.244, 23.024], [9.264, 0.804, 24.546], [7.512, 6.375, 22.721], [7.515, 1.13, 22.73], [9.257, -0.175, 20.671], [3.153, 5.161, 13.086], [0.485, 3.857, 20.413], [5.766, 0.805, 24.546], [2.264, 8.867, 24.472], [0.686, 7.803, 19.003], [9.251, 7.819, 20.758], [4.008, 8.901, 22.519], [3.238, 1.603, 14.869], [1.161, 8.632, 16.622], [6.11, 1.452, 16.89], [6.704, 3.998, 13.977], [0.336, 2.534, 18.787], [0.495, 5.252, 18.85], [7.208, 1.111, 14.544], [7.645, 3.405, 15.592], [5.218, 6.743, 15.283], [3.862, 2.478, 12.318], [4.036, 2.094, 18.94], [5.082, 3.628, 14.678], [3.276, 4.744, 16.804], [10.212, 3.921, 16.505], [9.429, 7.072, 17.126], [6.813, 5.863, 14.467], [3.43, 4.027, 11.531], [2.434, 6.395, 17.245], [0.303, -0.032, 18.674], [7.776, 8.939, 16.609]]}, "run_times": ["melt and quench of 2 cells with the learned potential PET-MAD, 64 runs (164 atoms): 2,436 to 5,922 s each on 4 vCPUs (AMD EPYC, Intel Xeon).", "r²SCAN relaxation, 127 runs (164 atoms): 134 to 1,048 s each on 16 vCPUs (AMD EPYC, Intel Xeon).", "HSE06 single point, 4 runs (164 atoms): 400 to 877 s each on 16 vCPUs (AMD EPYC, Intel Xeon)."]}